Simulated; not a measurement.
{"formula": "CsKHgS2", "space_group": "Cmme", "property": "electric field gradients and quadrupole couplings", "method": {"name": "r²SCAN+rVV10", "program": "dft", "known_error": "These runs use's own PAW data, which differ from the ground state's."}, "notes": ["The gradients are for atoms at rest. Vzz is the tensor's principal value of largest size. A coupling is the size of eQVzz/h, for the isotope's tabulated quadrupole moment Q (Stone, IAEA, INDC(NDS)-0833, 2021).", "Spin–orbit coupling is left out, which can move the gradients at and beside Hg. In our tests it moved some heavy elements' by next to nothing, and Bi's in Bi₂Se₃ by over half.", "We haven't compared a gradient at Hg with measurement, so the known error doesn't cover it.", "The remaining notes are on the crystal's structure and ground state.", "The gap in r²SCAN+rVV10 is typically 20 to 30% too narrow, by our tests."], "structure": {"cell": {"a": 6.831, "b": 15.022, "c": 6.522}, "sites": [["Cs", "4g", 0, 0.25, 0.2684], ["K", "4a", 0.25, 0, 0], ["Hg", "4d", 0, 0, 0.5], ["S", "8m", 0, 0.1211, 0.7241]], "relaxed_in": "r²SCAN+rVV10", "starting_structure": "a calculated one from the Alexandria database"}, "values": {"sites": {"Cs": {"Vzz_1e21_V_per_m2": 3.27, "asymmetry": 0.37, "isotope": "133Cs", "quadrupole_coupling_size_MHz": 0.271, "highest_NQR_line_MHz": 0.057}, "K": {"Vzz_1e21_V_per_m2": 1.49, "asymmetry": 0.05, "isotope": "39K", "quadrupole_coupling_size_MHz": 2.17, "highest_NQR_line_MHz": 1.09}, "Hg": {"Vzz_1e21_V_per_m2": -77.1, "asymmetry": 0.1, "Vzz_axis": "towards a neighbouring S", "isotope": "201Hg", "quadrupole_coupling_size_MHz": 721, "highest_NQR_line_MHz": 361}, "S": {"Vzz_1e21_V_per_m2": 16.7, "asymmetry": 0.05, "isotope": "33S", "quadrupole_coupling_size_MHz": 28.1, "highest_NQR_line_MHz": 14.0}}}, "ground_state": {"method": "r²SCAN+rVV10", "program": "dft", "energy_above_hull_meV_per_atom": 51, "magnetic_order": "none"}, "notes_on_the_results": {"notes": ["Among the atoms of Hg, Vzz lies along 2 different directions."]}, "run_times": {"this_property": ["r²SCAN+rVV10 single point with electric field gradients (10 atoms, 120 k-points): 31 s on 4 vCPUs (Intel Xeon)."]}}